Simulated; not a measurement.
{"series": "A molecule breaks one of a surface atom's bonds (the proton's relay: none; the surface: Si(110), with one H on each top Si atom; the site: 1; the bond: to *Si (a back bond); the atom's end groups: F₃; the atom's bonds to the solid: 1; the earlier steps: 2 × HF)", "what_changes": "the etchant", "about": "These values are gathered from the members' own records, and the series may have further members that aren't given here. A pair of members is compared in the methods that have both. The methods disagree on it if two put it in opposite orders, each by more than any stated margin, and it's otherwise too close to tell if one is within that margin. Signs are counted likewise. A percentage is null where the mean size is within the margin. Agreement between methods doesn't show that they're right.", "quantities": [{"quantity": "the barrier from the lowest earlier minimum on the surface to the saddle, in eV"}, {"quantity": "the largest rise on the whole way from the reactants to the products, any desorption included, in eV"}, {"quantity": "the saddle's energy from the gas, in eV"}, {"quantity": "the reaction energy, in eV", "methods_and_checks": [{"for": ["F₂", "H₂O₂"], "about": "Plane-wave PAW DFT on slabs in VASP 6.6.1, with no zero-point terms. A learned potential proposed the structures, r²SCAN+rVV10 converged them, and any other method is a single point on those. Where 17 saddles from the same search were set against experiments, mostly for small molecules on silicon and metals, r²SCAN+rVV10's energy from the gas was off by 0.38 eV on average (70% of their mean size), and too low in 16. Against seven measured activation energies of eliminations from silanes, halodisilanes and germanes in the gas, r²SCAN+rVV10 with zero-point terms was off by 0.18 eV on average (8%), and missed our mark on the changes between like reactions (0.28 eV off, or about 100% of their mean size). On those molecules ωB97M-V (7%) and CCSD(T) (5%) met our marks. The highest step of one atom's removal didn't predict the measured activation energies of eight whole etches of Si and SiO₂, and missed our mark. Three of those, all by halogens or their atoms, had a stage for which no path to a stable product was found, and the other five were off by 0.8 eV on average (about 80%). These checks, and any counts of repeated searches, are from calculations in our DFT code, another code. The quickest 26 of 28 steps that were searched afresh in both codes had the same sort of outcome, though in one a search found only a part of the path. Their r²SCAN+rVV10 barriers and other energies differed by a mean 0.018 eV (under 2%), and by at most 0.05 eV but for two reaction energies (0.13 and 0.28 eV), whose searches probably found different products. The other 2 weren't compared. RPBE has no dispersion term, so can put a state that dispersion binds, as it does a large adsorbed molecule, far too high. The methods' agreement is therefore also counted without it."}, {"for": ["HCl", "HF", "H₂O"], "about": "Plane-wave PAW DFT on slabs in VASP 6.6.1, with no zero-point terms. A learned potential proposed the structures, r²SCAN+rVV10 converged them, and any other method is a single point on those. Where 17 saddles from the same search were set against experiments, mostly for small molecules on silicon and metals, r²SCAN+rVV10's energy from the gas was off by 0.38 eV on average (70% of their mean size), and too low in 16. Against seven measured activation energies of eliminations from silanes, halodisilanes and germanes in the gas, r²SCAN+rVV10 with zero-point terms was off by 0.18 eV on average (8%), and missed our mark on the changes between like reactions (0.28 eV off, or about 100% of their mean size). On those molecules ωB97M-V (7%) and CCSD(T) (5%) met our marks. The highest step of one atom's removal didn't predict the measured activation energies of eight whole etches of Si and SiO₂, and missed our mark. Three of those, all by halogens or their atoms, had a stage for which no path to a stable product was found, and the other five were off by 0.8 eV on average (about 80%). These checks, and any counts of repeated searches, are from calculations in our DFT code, another code. The quickest 26 of 28 steps that were searched afresh in both codes had the same sort of outcome, though in one a search found only a part of the path. Their r²SCAN+rVV10 barriers and other energies differed by a mean 0.018 eV (under 2%), and by at most 0.05 eV but for two reaction energies (0.13 and 0.28 eV), whose searches probably found different products. The other 2 weren't compared. RPBE has no dispersion term, so can put a state that dispersion binds, as it does a large adsorbed molecule, far too high. The methods' agreement is therefore also counted without it. A value “on a cluster” is a hybrid's on the slab, corrected to the named method on a cluster that is cut from it, and so isn't independent of that hybrid's."}], "members": [{"member": "F₂", "note": "Its own record lists a doubt. Earlier steps left its group in a pit, and the value includes the relief of any strain there.", "r²SCAN+rVV10": -9.19, "HSE06-D3(BJ)": -8.93, "rev-vdW-DF2": -8.77, "RPBE": -9.43}, {"member": "HCl", "note": "Its own record lists a doubt. Earlier steps left its group in a pit, and the value includes the relief of any strain there.", "r²SCAN+rVV10": -2.04, "HSE06-D3(BJ)": -1.9, "rev-vdW-DF2": -1.94, "RPBE": -2.81, "ωB97M-V on a cluster": -2.05}, {"member": "HF", "note": "Earlier steps left its group in a pit, and the value includes the relief of any strain there.", "r²SCAN+rVV10": -2.59, "CCSD(T) on a cluster": -2.65, "HSE06-D3(BJ)": -2.37, "rev-vdW-DF2": -2.44, "RPBE": -3.29, "ωB97M-V on a cluster": -2.59}, {"member": "H₂O", "note": "Earlier steps left its group in a pit, and the value includes the relief of any strain there.", "r²SCAN+rVV10": -2.25, "CCSD(T) on a cluster": -2.3, "HSE06-D3(BJ)": -2.07, "rev-vdW-DF2": -2.12, "RPBE": -2.93, "ωB97M-V on a cluster": -2.27}, {"member": "H₂O₂", "note": "Its own record lists a doubt. A search for the etchant's first reaction there has a record of its own. Earlier steps left its group in a pit, and the value includes the relief of any strain there.", "r²SCAN+rVV10": -6.4, "HSE06-D3(BJ)": -6.16, "rev-vdW-DF2": -6.04, "RPBE": -6.59}], "agreement": {"margin": 0.03, "all methods but RPBE and ωB97M-V on a cluster and CCSD(T) on a cluster": {"on_each_member's_sign": {"agree": 5, "disagree": 0}, "on_each_pair's_order": {"agree": 10, "disagree": 0}}, "all methods": {"on_each_member's_sign": {"agree": 5, "disagree": 0}, "on_each_pair's_order": {"agree": 10, "disagree": 0}}, "HSE06-D3(BJ) against r²SCAN+rVV10": {"on_each_member's_sign": {"agree": 5, "disagree": 0}, "on_each_pair's_order": {"agree": 10, "disagree": 0}, "mean_difference": 0.208, "mean_absolute_difference_as_percent_of_the_mean_size": 4.6, "mean_absolute_difference_in_changes_between_members_as_percent_of_their_mean_size": 1.6}, "rev-vdW-DF2 against r²SCAN+rVV10": {"on_each_member's_sign": {"agree": 5, "disagree": 0}, "on_each_pair's_order": {"agree": 10, "disagree": 0}, "mean_difference": 0.232, "mean_absolute_difference_as_percent_of_the_mean_size": 5.2, "mean_absolute_difference_in_changes_between_members_as_percent_of_their_mean_size": 4.7}, "RPBE against r²SCAN+rVV10": {"on_each_member's_sign": {"agree": 5, "disagree": 0}, "on_each_pair's_order": {"agree": 10, "disagree": 0}, "mean_difference": -0.516, "mean_absolute_difference_as_percent_of_the_mean_size": 11.5, "mean_absolute_difference_in_changes_between_members_as_percent_of_their_mean_size": 8.8}, "ωB97M-V on a cluster against r²SCAN+rVV10": {"on_each_member's_sign": {"agree": 3, "disagree": 0}, "on_each_pair's_order": {"agree": 3, "disagree": 0}, "mean_difference": -0.01, "mean_absolute_difference_as_percent_of_the_mean_size": 0.4, "mean_absolute_difference_in_changes_between_members_as_percent_of_their_mean_size": 3.6}, "CCSD(T) on a cluster against r²SCAN+rVV10": {"on_each_member's_sign": {"agree": 2, "disagree": 0}, "on_each_pair's_order": {"agree": 1, "disagree": 0}, "mean_difference": -0.055, "mean_absolute_difference_as_percent_of_the_mean_size": 2.3, "mean_absolute_difference_in_changes_between_members_as_percent_of_their_mean_size": 2.9}}}, {"quantity": "the adsorption energy, in eV", "methods_and_checks": [{"for": ["HCl", "HF", "H₂O"], "about": "Plane-wave PAW DFT on slabs in VASP 6.6.1, with no zero-point terms. A learned potential proposed the structures, r²SCAN+rVV10 converged them, and any other method is a single point on those. Where 17 saddles from the same search were set against experiments, mostly for small molecules on silicon and metals, r²SCAN+rVV10's energy from the gas was off by 0.38 eV on average (70% of their mean size), and too low in 16. Against seven measured activation energies of eliminations from silanes, halodisilanes and germanes in the gas, r²SCAN+rVV10 with zero-point terms was off by 0.18 eV on average (8%), and missed our mark on the changes between like reactions (0.28 eV off, or about 100% of their mean size). On those molecules ωB97M-V (7%) and CCSD(T) (5%) met our marks. The highest step of one atom's removal didn't predict the measured activation energies of eight whole etches of Si and SiO₂, and missed our mark. Three of those, all by halogens or their atoms, had a stage for which no path to a stable product was found, and the other five were off by 0.8 eV on average (about 80%). These checks, and any counts of repeated searches, are from calculations in our DFT code, another code. The quickest 26 of 28 steps that were searched afresh in both codes had the same sort of outcome, though in one a search found only a part of the path. Their r²SCAN+rVV10 barriers and other energies differed by a mean 0.018 eV (under 2%), and by at most 0.05 eV but for two reaction energies (0.13 and 0.28 eV), whose searches probably found different products. The other 2 weren't compared. RPBE has no dispersion term, so can put a state that dispersion binds, as it does a large adsorbed molecule, far too high. The methods' agreement is therefore also counted without it. A value “on a cluster” is a hybrid's on the slab, corrected to the named method on a cluster that is cut from it, and so isn't independent of that hybrid's."}, {"for": ["H₂O₂"], "about": "Plane-wave PAW DFT on slabs in VASP 6.6.1, with no zero-point terms. A learned potential proposed the structures, r²SCAN+rVV10 converged them, and any other method is a single point on those. Where 17 saddles from the same search were set against experiments, mostly for small molecules on silicon and metals, r²SCAN+rVV10's energy from the gas was off by 0.38 eV on average (70% of their mean size), and too low in 16. Against seven measured activation energies of eliminations from silanes, halodisilanes and germanes in the gas, r²SCAN+rVV10 with zero-point terms was off by 0.18 eV on average (8%), and missed our mark on the changes between like reactions (0.28 eV off, or about 100% of their mean size). On those molecules ωB97M-V (7%) and CCSD(T) (5%) met our marks. The highest step of one atom's removal didn't predict the measured activation energies of eight whole etches of Si and SiO₂, and missed our mark. Three of those, all by halogens or their atoms, had a stage for which no path to a stable product was found, and the other five were off by 0.8 eV on average (about 80%). These checks, and any counts of repeated searches, are from calculations in our DFT code, another code. The quickest 26 of 28 steps that were searched afresh in both codes had the same sort of outcome, though in one a search found only a part of the path. Their r²SCAN+rVV10 barriers and other energies differed by a mean 0.018 eV (under 2%), and by at most 0.05 eV but for two reaction energies (0.13 and 0.28 eV), whose searches probably found different products. The other 2 weren't compared. RPBE has no dispersion term, so can put a state that dispersion binds, as it does a large adsorbed molecule, far too high. The methods' agreement is therefore also counted without it."}], "members": [{"member": "HCl", "note": "Its own record lists a doubt. Earlier steps left its group in a pit, and the value includes the relief of any strain there.", "r²SCAN+rVV10": -0.17, "HSE06-D3(BJ)": -0.2, "rev-vdW-DF2": -0.17, "RPBE": 0.02, "ωB97M-V on a cluster": -0.18}, {"member": "HF", "note": "Earlier steps left its group in a pit, and the value includes the relief of any strain there.", "r²SCAN+rVV10": -0.22, "CCSD(T) on a cluster": -0.17, "HSE06-D3(BJ)": -0.18, "rev-vdW-DF2": -0.19, "RPBE": -0.03, "ωB97M-V on a cluster": -0.18}, {"member": "H₂O", "note": "Earlier steps left its group in a pit, and the value includes the relief of any strain there.", "r²SCAN+rVV10": -0.16, "CCSD(T) on a cluster": -0.15, "HSE06-D3(BJ)": -0.16, "rev-vdW-DF2": -0.15, "RPBE": 0.01, "ωB97M-V on a cluster": -0.15}, {"member": "H₂O₂", "note": "Its own record lists a doubt. A search for the etchant's first reaction there has a record of its own. Earlier steps left its group in a pit, and the value includes the relief of any strain there.", "r²SCAN+rVV10": -0.26, "HSE06-D3(BJ)": -0.2, "rev-vdW-DF2": -0.22, "RPBE": 0.06}], "agreement": {"margin": 0.03, "all methods but RPBE and ωB97M-V on a cluster and CCSD(T) on a cluster": {"on_each_member's_sign": {"agree": 4, "disagree": 0}, "on_each_pair's_order": {"agree": 1, "disagree": 0, "too_close_to_tell": 5}}, "all methods": {"on_each_member's_sign": {"agree": 0, "disagree": 1, "too_close_to_tell": 3}, "on_each_pair's_order": {"agree": 0, "disagree": 3, "too_close_to_tell": 3}}, "HSE06-D3(BJ) against r²SCAN+rVV10": {"on_each_member's_sign": {"agree": 4, "disagree": 0}, "on_each_pair's_order": {"agree": 1, "disagree": 0, "too_close_to_tell": 5}, "mean_difference": 0.0175, "mean_absolute_difference_as_percent_of_the_mean_size": 16.0, "mean_absolute_difference_in_changes_between_members_as_percent_of_their_mean_size": 88.6}, "rev-vdW-DF2 against r²SCAN+rVV10": {"on_each_member's_sign": {"agree": 4, "disagree": 0}, "on_each_pair's_order": {"agree": 3, "disagree": 0, "too_close_to_tell": 3}, "mean_difference": 0.02, "mean_absolute_difference_as_percent_of_the_mean_size": 9.9, "mean_absolute_difference_in_changes_between_members_as_percent_of_their_mean_size": 40.0}, "RPBE against r²SCAN+rVV10": {"on_each_member's_sign": {"agree": 0, "disagree": 1, "too_close_to_tell": 3}, "on_each_pair's_order": {"agree": 2, "disagree": 3, "too_close_to_tell": 1}, "mean_difference": 0.217, "mean_absolute_difference_as_percent_of_the_mean_size": 107.4, "mean_absolute_difference_in_changes_between_members_as_percent_of_their_mean_size": 128.6}, "ωB97M-V on a cluster against r²SCAN+rVV10": {"on_each_member's_sign": {"agree": 3, "disagree": 0}, "on_each_pair's_order": {"agree": 0, "disagree": 0, "too_close_to_tell": 3}, "mean_difference": 0.0133, "mean_absolute_difference_as_percent_of_the_mean_size": 10.9, "mean_absolute_difference_in_changes_between_members_as_percent_of_their_mean_size": 83.3}, "CCSD(T) on a cluster against r²SCAN+rVV10": {"on_each_member's_sign": {"agree": 2, "disagree": 0}, "on_each_pair's_order": {"agree": 0, "disagree": 0, "too_close_to_tell": 1}, "mean_difference": 0.03, "mean_absolute_difference_as_percent_of_the_mean_size": 15.8, "mean_absolute_difference_in_changes_between_members_as_percent_of_their_mean_size": 66.7}}}]}